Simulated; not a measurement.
{"formula": "Fe3RhO", "space_group": "Pm-3m", "property": "orbital make-up of the electronic states", "method": {"name": "r²SCAN, with Löwdin's projections of the states", "program": "our DFT code", "known_error": "In our tests on 61 crystals, our DFT code and VASP agreed within 0.05 eV on a centre and 1 point on a share nine times in ten, but another choice of orbitals often changes a share by 10 to 60% of itself, and typically moves a centre by 0.1 eV, or by 0.3 for an early metal's d and 0.7 for a metal's p."}, "notes": ["Our DFT code projects the states on free atoms' orbitals, made orthogonal by Löwdin's method, and our own script averages over energy, so counts and shares are approximate.", "A shell's centre is the mean energy of the middle 80% of its filled states, over all its element's atoms, and its marks are the means around their 10% and 90% points. Its count includes its share of the bonds, so a formally empty shell has one too.", "What a shell has below the lowest energy that is counted, as in the 2s bands of N, O and F, is left out, so its count can be short.", "Energies are from the Fermi level, and states are counted down to −12 eV. A shell may have gaps between its marks, so its centre is a mean and needn't be a level. Weight in a distant band can pull a mark far out, and the centre too.", "Densities of states are of both spins, and are converged to about 5%, except beside narrow peaks and in dips. Those at the Fermi level are averaged over about 0.1 eV, so beside a steep edge they take in its tail.", "The rest of the states lies in shells that aren't named, such as most elements' outer s, or in no orbital, as between the atoms. Most metals' empty p shells aren't projected on, so their neighbours' counts and shares take in part of that weight.", "The remaining notes are on the crystal's structure and ground state.", "r²SCAN can give a metal moments that are too large, or that the real one lacks, and can choose the wrong order."], "caution": "The crystal's structure or ground state is in some doubt; see the notes after the results.", "values": {"filled_shells": {"Fe 3d": {"electrons_per_atom": 6.6, "centre_eV": -3.26, "lower_mark_eV": -5.7, "upper_mark_eV": -0.8}, "Rh 4d": {"electrons_per_atom": 8.5, "centre_eV": -2.49, "lower_mark_eV": -4.5, "upper_mark_eV": -1.0}, "O 2p": {"electrons_per_atom": 5.0, "centre_eV": -8.69, "lower_mark_eV": -9.8, "upper_mark_eV": -4.7}}, "states_at_the_fermi_level_per_eV_per_atom": 0.82, "mean_states_per_eV_per_atom_in_ranges_from_the_fermi_level": {"−1.5 to 0 eV": 0.76, "−0.3 to 0 eV": 0.72, "0 to 0.3 eV": 0.8, "0 to 1.5 eV": 0.94}, "shares_at_the_fermi_level_percent": {"Fe 3d": 79, "Rh 4d": 8, "O 2p": 3, "the rest": 9}, "states_at_the_fermi_level_per_eV_per_atom_of_its_element": {"Fe 3d": 1.08, "Rh 4d": 0.34, "O 2p": 0.14}}, "structure": {"cell": {"a": 3.88}, "sites": [["Fe", "3c", 0, 0.5, 0.5], ["Rh", "1a", 0, 0, 0], ["O", "1b", 0.5, 0.5, 0.5]], "relaxed_in": "r²SCAN", "starting_structure": "a calculated one from the Alexandria database"}, "ground_state": {"method": "r²SCAN", "program": "our DFT code", "energy_above_hull_meV_per_atom": 392, "magnetic_order": "ferromagnetic"}, "notes_on_the_results": {"notes": ["Within 1.5 eV of the Fermi level the density of states, per eV and atom and averaged over about 0.1 eV, is highest (1.55) at the upper end of that range. Within 1.5 eV of the Fermi level it is lowest (0.42) at −0.55 eV.", "The remaining notes are on the crystal's structure and ground state.", "The ground state leaves out spin–orbit coupling, which is strong on Rh, and can change or remove the moments, and with them the order and any gap."]}, "run_times": {"this_property": ["Our DFT code, r²SCAN single point with density of states (5 atoms, 9×9×9 k-mesh, 17×17×17 k-mesh for the density of states, spin-polarised): 24 s on 4 vCPUs (AMD EPYC)."]}}